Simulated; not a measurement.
{"formula": "Fe3Co", "space_group": "Fm-3m", "property": "vacancy", "of": {"defect": "Fe vacancy", "site": ["Fe", "4a", 0, 0, 0], "charge": 0}, "method": {"name": "r²SCAN supercell, relaxed in a fixed cell", "program": "dft", "known_error": "In 25 pure metals the vacancy's energy was 0.3 eV from the measured one on average and up to 1.1 eV off; no alloy or metallic compound was checked, and of magnetic compounds only two oxides, whose O vacancies were 0.3 and 0.9 eV too high."}, "notes": ["It is in a ferromagnetic supercell of 64 atoms that repeats every 9.8 Å.", "In the compound the chemical potential of Fe is at most its element's, and wherever it is lower, the vacancy costs less by as much.", "An element's sites are numbered in the order in which the structure lists them.", "The remaining notes are on the crystal's structure and ground state.", "r²SCAN puts the magnetic metals Cr, Fe and Co too low in energy beside many of their compounds, so one that has been made can seem unstable, most of all where that element is among its competing phases.", "r²SCAN can give a metal moments that are too large, or that the real one lacks, and can choose the wrong order."], "caution": "The crystal's structure or ground state is in some doubt; see the notes after the results.", "values": {"formation_energy_with_its_atom_put_in_its_element_eV": 1.69, "the_same_with_no_atom_moved_eV": 2.05, "element_as": "ferromagnetic bcc Fe (space group Im-3m)", "change_of_net_moment_muB": -1.7}, "structure": {"cell": {"a": 5.676}, "sites": [["Fe", "4a", 0, 0, 0], ["Fe", "8c", 0.25, 0.25, 0.25], ["Co", "4b", 0.5, 0.5, 0.5]], "relaxed_in": "r²SCAN", "starting_structure": "an ordered model of a disordered alloy, made by putting other elements into a structure from the Materials Project or the Crystallography Open Database and relaxing it with the learned potential PET-OMat"}, "ground_state": {"method": "r²SCAN", "program": "dft", "energy_above_hull_meV_per_atom": 17, "magnetic_order": "ferromagnetic"}, "notes_on_the_results": {"notes": ["Of the sites that DFT relaxed, the cheapest is Fe1.", "Relaxing moves the nearest atoms: 8 Fe by 0.09 Å inwards on average; 6 Co by 0.03 Å outwards on average.", "A learned potential (PET-OMat) gave DFT its first guesses, and found no other low minimum by pushing the atoms around this vacancy. Also relaxed: Fe2 from its first guess, 0.80 eV higher (its largest move is Fe's 0.18 Å); Fe2 from a pushed guess, 1.15 eV higher (its largest move is Co's 2.44 Å and its shortest new contact is Co–Fe at 2.42 Å).", "The remaining notes are on the crystal's structure and ground state.", "Another structure of this formula, one from the Materials Project in space group P4/mmm, lies 11 meV per atom below the crystal."]}, "run_times": {"this_property": ["The learned potential PET-OMat, relaxations of a supercell with a vacancy (63 atoms, 2 defect positions): 32 s on 16 vCPUs (AMD EPYC).", "r²SCAN relaxation in a fixed cell, 4 runs (3×3×3 k-mesh, spin-polarised): from 32 s to 1.8 min (both of those: 63 atoms, 4 steps) on 16 vCPUs (AMD EPYC), summing to 4.1 min.", "r²SCAN single point, 2 runs (4 atoms, spin-polarised): 3 s (432 k-points) and 11 s (3,456 k-points) on 4 vCPUs (AMD EPYC).", "r²SCAN single point, 3 runs (63 atoms, spin-polarised): from 28 s (3×3×3 k-mesh) to 1.8 min (6×6×6 k-mesh) on 16 vCPUs (AMD EPYC), summing to 3.1 min.", "Together these used 2.1 vCPU-hours.", "Its runs, timed or not, include those on the perfect crystal, but not any shared ones behind its element's energy."]}}